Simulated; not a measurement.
{"formula": "FrAcF4", "space_group": "P4/mmm", "property": "refractive index and optical absorption", "method": {"name": "r²SCAN by independent particles, moved to HSE06's gap, without excitons, local fields, phonons or spin–orbit coupling", "program": "dft", "known_error": "In our tests on 54 crystals with direct gaps over 1.2 eV, it missed the refractive index measured below the gap by 3% on average, while Abbe numbers were about a quarter too high, and absorption near the edge was often only half the measured."}, "notes": ["The onsets rest on HSE06's gap, which is too narrow in such halides, and leave out excitons, which lower a real edge and so take back part of that error. In our tests on five, that gap lay from 1.5 eV under the measured edge of absorption to 0.3 above it.", "The remaining notes are on the crystal's structure and ground state.", "Nearly all the compounds of Fr from which the hull is built are copies of like elements' compounds, so a missing competing phase is likelier than usual.", "The gap of a halide in r²SCAN is typically 25 to 35% too narrow, by our tests.", "With spin–orbit coupling a gap in r²SCAN is usually too narrow, so it needn't be nearer the real one than the gap without."], "caution": "Some of these results are doubtful; see the notes after them.", "values": {"refractive_index_at_long_wavelengths": 1.54, "electronic_permittivity": 2.39, "refractive_index_at_589_nm": 1.55, "refractive_index_at_589_nm_by_polarisation": {"across c": 1.56, "along c": 1.54}, "birefringence_at_long_wavelengths": 0.014, "birefringence_at_589_nm": 0.014, "abbe_number": 86, "onset_of_direct_absorption_at_1_per_μm_eV": 7.64, "onset_above_band_gap_eV": 0.27, "onset_of_direct_absorption_at_10_per_μm_eV": 9.46, "direct_absorption_at_589_nm_per_μm": 0, "efficiency_of_an_ideal_solar_cell_0.5_μm_thick_by_direct_absorption_percent": 0.0}, "structure": {"cell": {"a": 4.261, "c": 7.183}, "sites": [["Fr", "1a", 0, 0, 0], ["Ac", "1d", 0.5, 0.5, 0.5], ["F", "4i", 0, 0.5, 0.3095]], "relaxed_in": "r²SCAN", "starting_structure": "a guess, made by putting other elements into another crystal's structure, with its cell estimated from like compounds, by learned potentials and a fit to DFT's volumes"}, "ground_state": {"method": "r²SCAN", "program": "dft", "energy_above_hull_meV_per_atom": 10, "magnetic_order": "none"}, "notes_on_the_results": {"notes": ["Every transition is moved up by 1.16 eV, which makes the least direct gap 7.51 eV, as in HSE06. The band gap in HSE06 is 7.37 eV, and without phonons nothing is absorbed between the two.", "The transition across r²SCAN's least direct gap, at Γ, is allowed: its Kane energy 2|p|²/m is 1.41 eV, as a mean over polarisations (0.00 across c and 4.2 along c).", "Some polarisation reaches 1 per μm at 7.53 eV, and at 7.76 eV all of them do, a spread of 0.24 eV. By axis, it is first reached at 7.76 eV across c and 7.53 eV along c.", "Up to 15 eV, the mean ε₂, smoothed by 0.1 eV, has a peak of 4.5 at 12.7 eV.", "Spin–orbit coupling, which is left out, narrows the least direct gap by 0.30 eV, and may move the onsets by as much."]}, "run_times": {"this_property": ["HSE06 single point with band energies (6 atoms, 75 k-points, bands at 7 k-points): 17 s on 16 vCPUs (Intel Xeon).", "r²SCAN single point with independent-particle optics, 2 runs (6 atoms, 128 k-points): 16 s (1 k-point for the optics, 29 empty bands) and 2.0 min (40 empty bands, k·p interpolation between the k-points) on 4 vCPUs (Intel Xeon).", "Together these used 14 vCPU-minutes."]}}